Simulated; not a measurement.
{"title": "Co-reactant's ligand exchange, on β-Si₃N₄(0001) with 6.0 NH₂ and 6.0 NH per nm²: first Hf(NMe₂)₄ binds at N–H and loses NMe₂ as HNMe₂; then NH₃ replaces the grafted group's NMe₂ with NH₂, releasing HNMe₂; and in this step NH₃ replaces the grafted group's NMe₂ with NH₂, releasing HNMe₂", "sort": "co-reactant's ligand exchange", "process": "Steps of this sort occur in a co-reactant's half-cycle of atomic layer deposition. These molecules and this surface are one of many combinations that were calculated for comparison, and need not be a working process.", "equation": "N–Hf(NH₂)(NMe₂)₂* + NH₃ → N–Hf(NH₂)₂(NMe₂)* + HNMe₂", "notation": "A star marks what is bound to the surface. The atoms before a grafted atom count the surface's hydrogens that its ligands have taken, and it may be bonded to more. NMe₂ is dimethylamido.", "surface": "β-Si₃N₄(0001) with 6.0 NH₂ and 6.0 NH per nm², carrying the product of N–H* + Hf(NMe₂)₄ → N–Hf(NMe₂)₃* + HNMe₂, and then of N–Hf(NMe₂)₃* + NH₃ → N–Hf(NH₂)(NMe₂)₂* + HNMe₂. Its Hf atom is bonded to one NH and one NH₂ of the face's own", "molecules": ["Hf(NMe₂)₄, tetrakis(dimethylamido)hafnium (TDMAH)", "NH₃, ammonia", "HNMe₂, dimethylamine"], "series": [{"series": "on β-Si₃N₄(0001) with 6.0 NH₂ and 6.0 NH per nm²: first M(NMe₂)₄ binds at N–H and loses NMe₂ as HNMe₂; then NH₃ replaces the grafted group's NMe₂ with NH₂, releasing HNMe₂; and in this step NH₃ replaces the grafted group's NMe₂ with NH₂, releasing HNMe₂", "what_changes": "the central atom M", "here": "Hf"}, {"series": "on β-Si₃N₄(0001) with 6.0 NH₂ and 6.0 NH per nm²: first HfL₄ binds at N–H and loses L as HL; then NH₃ replaces the grafted group's L with NH₂, releasing HL; and in this step NH₃ replaces the grafted group's L with NH₂, releasing HL", "what_changes": "the ligand L", "here": "NMe₂"}, {"series": "on β-Si₃N₄(0001) with 6.0 NH₂ and 6.0 NH per nm²: NH₃ replaces one NMe₂ of grafted Hf(NMe₂)₄ after another", "what_changes": "the number of ligands already replaced", "here": 1}], "method": {"slab": "The slab was cut from the bulk crystal, with five atomic planes. Its lowest layers are held at the bulk's places, and their cut bonds are capped with H. Its top was annealed with the learned potential PET-MAD-S 1.6, and r²SCAN+rVV10 then chose among several forms. The cell has r²SCAN+rVV10's own lattice constants. The crystal's own narrow channels run straight through the slab, to its held back. For this record DFT relaxed all but the 60 held atoms of the slab's 180 (HfSi₄₅C₄H₅₈N₇₂), in a periodic cell of 13.16 by 13.16 Å at 120° (1.50 nm²) that is 27.5 Å high.", "dft": "Plane-wave PAW DFT in our DFT code, with a cutoff of 510 eV (around which the plane waves fade out), the Γ point alone, Gaussian smearing of 0.01 eV and a dipole correction. Each gas is one molecule in a box, at the same cutoff. Structures were converged on r²SCAN+rVV10's own forces, to 0.03 eV/Å unless a doubt says otherwise, by our optimiser, in which a learned potential only chooses the next point. Each energy is then a single point with a search for lower electronic states, magnetic ones included. The values in HSE06-D3(BJ), rev-vdW-DF2, RPBE and ωB97M-V are such single points on r²SCAN+rVV10's structures, and not those methods' own minima or saddles. RPBE has no dispersion term, so can put a state that dispersion binds, as it does a large adsorbed molecule, far too high.", "search": "Paths were searched with the potential PET-MAD (PET-MAD-S 1.6, learned from r²SCAN without spin), with D3(BJ) added. From 7 choices of reacting atoms it relaxed 213 poses with the bonds half made, tried to climb from 32 of them to saddles, and drove the bonds from 20 other starts, and found 45 paths, repeats included. The choices were of these sorts: at the grafted Hf, with the molecule's hydrogen going straight to the NMe₂; at the grafted Hf, with the molecule's proton passed on by an NH₂ bonded to one Si; at the grafted Hf, with the molecule's proton passed on by an NH bonded to two Si; at the grafted Hf, with the molecule's proton passed on by an NH₂ bonded to one Hf and one Si; at the grafted Hf, with the molecule's proton passed on by an NH bonded to one Hf and one Si. A second learned potential made 159 further searches for saddles and relaxed 200 poses of the adsorbed gas. 6 of the lowest paths were then tried in DFT. The record gives one that runs downhill from the gas if there is one, and otherwise the lowest, preferring those without side reactions. Each saddle has a negative curvature in DFT, and was followed down on both sides. A lower path, or another reaction altogether, may exist. Any barrier between the gas and the path's start wasn't searched for in DFT.", "zero_point_terms": "They are harmonic, from the vibrations of 12 atoms at and around the reacting bonds, with all the others held. Each is for r²SCAN+rVV10's own states, and needn't suit a method whose value is between others. None is given for a value whose free molecule isn't wholly among those atoms.", "warnings": "The optimiser's points go through the program's interface for dynamics, which can warn of a trajectory's energy whenever the search jumps to an unrelated structure. A real change of electronic state at a given structure shows against its single point, and is then listed as a doubt."}, "known_errors": ["This sort of step missed our check against measurements. Against 4 measured apparent activation energies, of silanes with silica's OH and of water with Al–CH₃, with zero-point terms added, r²SCAN+rVV10 was off by 0.27 eV on average (31% of their mean size), and too low in 2. On the same structures the error was 0.26 eV (30%) in HSE06-D3(BJ), 0.28 eV (33%) in rev-vdW-DF2, 0.48 eV (56%) in RPBE. Of 5 differences over 0.3 eV between those cases, r²SCAN+rVV10 had the right sign in 3, and was off by 0.45 eV (55%) on average. One reference was measured in supercritical CO₂, and one is our slope through two measured rates. No barrier of a metal precursor, or on a nitride, was checked. As a rough test of energies, one molecule's ligand exchanges in r²SCAN+rVV10 released this share of a whole cycle's measured heat, which includes the film's condensation: 72% for Al₂O₃.", "In 97 random steps of this kind, searched with one potential, a second search with twice the tries found a path more than 0.1 eV lower, or one with no barrier, in 16, where barriers averaged 0.9 eV. Three slower ones hadn't ended, and neither search can find a mechanism that wasn't among its routes.", "On our structures, mostly of non-metals, VASP's single points repeated 133 of r²SCAN+rVV10's barriers to 0.008 eV on average (1% of their mean size), and 159 reaction energies to 0.012 eV (1%). A finer k-mesh moved such values by under 0.01 eV on average (under 1%), and by 0.17 eV at most.", "Energies are electronic ones, extrapolated to no smearing, with no zero-point, thermal or entropy terms and no spin–orbit coupling. They hold for this slab and coverage, and the slab's size wasn't varied for this case."], "reacting_bonds": {"site_and_mechanism": "at the grafted Hf, with the molecule's hydrogen going straight to the NMe₂", "bonds_to_form": ["H182–N170", "Hf159–N181"], "bonds_to_break": ["N181–H182"], "bonds_free_to_break_or_stay": ["Hf159–N170"]}, "outcome": "One saddle was found on the path. The path's largest rise is from the path's start to the products apart.", "values": [{"quantity": "barrier", "definition": "The energy of the saddle less that of the path's start.", "eV": {"r²SCAN+rVV10": 0.8, "HSE06-D3(BJ)": 0.81, "rev-vdW-DF2": 0.74, "RPBE": 0.72, "ωB97M-V": 0.92}, "agreement": "The slab's 4 methods with dispersion span 0.18 eV, or 23% of r²SCAN+rVV10's value.", "zero_point_term_to_add_eV": {"r²SCAN+rVV10": -0.16}}, {"quantity": "saddle's energy from the gas", "definition": "The energy of the saddle less that of the reactants apart. It's negative where the saddle lies below the gas's level.", "eV": {"r²SCAN+rVV10": 0.21, "HSE06-D3(BJ)": 0.21, "rev-vdW-DF2": 0.22, "RPBE": 0.51, "ωB97M-V": 0.36}, "agreement": "The slab's 4 methods with dispersion agree on the sign, and span 0.15 eV, or 71% of r²SCAN+rVV10's value. RPBE, without dispersion, has the same sign as r²SCAN+rVV10.", "zero_point_term_to_add_eV": {"r²SCAN+rVV10": -0.04}}, {"quantity": "reverse barrier", "definition": "The energy of the saddle less that of the path's end.", "eV": {"r²SCAN+rVV10": 0.39, "HSE06-D3(BJ)": 0.39, "rev-vdW-DF2": 0.36, "RPBE": 0.32, "ωB97M-V": 0.53}, "agreement": "The slab's 4 methods with dispersion span 0.17 eV, or 44% of r²SCAN+rVV10's value.", "zero_point_term_to_add_eV": {"r²SCAN+rVV10": -0.13}}, {"quantity": "largest rise", "definition": "Each method's own largest rise from one state to a later one, between the reactants and the products, among the states that it calculated. In r²SCAN+rVV10 it's from the path's start to the products apart.", "eV": {"r²SCAN+rVV10": 0.93, "HSE06-D3(BJ)": 0.84, "rev-vdW-DF2": 0.78, "RPBE": 0.72, "ωB97M-V": 0.93}, "agreement": "The slab's 4 methods with dispersion span 0.15 eV, or 16% of r²SCAN+rVV10's value."}, {"quantity": "adsorption energy", "definition": "The energy of the path's start less that of the reactants apart. It's negative where the gas binds. The value includes a change of the surface's own, in which N133–Hf159 parted. Only places near the reacting sites were searched.", "eV": {"r²SCAN+rVV10": -0.59, "HSE06-D3(BJ)": -0.6, "rev-vdW-DF2": -0.52, "RPBE": -0.21, "ωB97M-V": -0.56}, "agreement": "The slab's 4 methods with dispersion agree on the sign, and span 0.08 eV, or 14% of r²SCAN+rVV10's value. RPBE, without dispersion, has the same sign as r²SCAN+rVV10.", "zero_point_term_to_add_eV": {"r²SCAN+rVV10": 0.12}}, {"quantity": "reaction energy", "definition": "The energy of the products apart less that of the reactants apart. It's negative where the step releases energy. The surface after was relaxed from this path's end, and may not be in its lowest form.", "eV": {"r²SCAN+rVV10": 0.34, "HSE06-D3(BJ)": 0.24, "rev-vdW-DF2": 0.26, "RPBE": -0.32, "ωB97M-V": 0.36}, "agreement": "The slab's 4 methods with dispersion agree on the sign, and span 0.12 eV, or 35% of r²SCAN+rVV10's value. RPBE, without dispersion, has the opposite sign to r²SCAN+rVV10."}, {"quantity": "reaction energy to the lowest product found", "definition": "The same equation's energy, to the lowest product of a separate search over sites and conformers, which a learned potential proposed and DFT relaxed. No path to that product was calculated. This case's series take this value. Its route or site, before it relaxed: at the grafted Hf, with the molecule's hydrogen going straight to the NMe₂. In it Hf159 is bonded to N181, N161, N178, N151, N133 and N94; N181 is bonded to H184, H183 and Hf159. It's the lower of the two in r²SCAN+rVV10, but in RPBE the product of the plain reaction energy lies lower.", "eV": {"r²SCAN+rVV10": 0.17, "HSE06-D3(BJ)": 0.17, "rev-vdW-DF2": 0.19, "RPBE": -0.04, "ωB97M-V": 0.13}, "agreement": "The slab's 4 methods with dispersion agree on the sign, and span 0.06 eV, or 35% of r²SCAN+rVV10's value. RPBE, without dispersion, has the opposite sign to r²SCAN+rVV10."}, {"quantity": "reaction energy before anything leaves", "definition": "The energy of the path's end less that of the reactants apart.", "eV": {"r²SCAN+rVV10": -0.18, "HSE06-D3(BJ)": -0.18, "rev-vdW-DF2": -0.14, "RPBE": 0.19, "ωB97M-V": -0.17}, "agreement": "The slab's 4 methods with dispersion agree on the sign, and span 0.04 eV, or 22% of r²SCAN+rVV10's value. RPBE, without dispersion, has the opposite sign to r²SCAN+rVV10.", "zero_point_term_to_add_eV": {"r²SCAN+rVV10": 0.09}}, {"quantity": "desorption energy of what leaves", "definition": "The energy of the products apart less that of the path's end. It includes the surface's relaxation afterwards, and no barrier to it was searched for.", "eV": {"r²SCAN+rVV10": 0.52, "HSE06-D3(BJ)": 0.43, "rev-vdW-DF2": 0.4, "RPBE": -0.51, "ωB97M-V": 0.53}, "agreement": "The slab's 4 methods with dispersion agree on the sign, and span 0.13 eV, or 25% of r²SCAN+rVV10's value. RPBE, without dispersion, has the opposite sign to r²SCAN+rVV10."}], "rate_constants": {"about": "log₁₀ of rates in s⁻¹ over one saddle at one site, by harmonic transition-state theory. Each takes its method's energies, and r²SCAN+rVV10's quantum vibrations of the atoms that the zero-point terms cover, with those under 50 cm⁻¹ raised to that. The spread is that of the methods with dispersion. It isn't the whole error, since tunnelling, other paths, anharmonic motion and the other atoms' entropy are left out. None is given where a barrier is too low for the theory, or from a molecule that the method binds by under 3kT. They haven't been checked against measurements, and aren't rates of growth or etching.", "tables": [{"of": "From the gas over the saddle. It's for a free site and an ideal gas at 1 Torr, and holds while adsorbed molecules mostly desorb again. None is given where they would mostly fill the site. The products lie above this saddle, so the whole step can be far slower.", "rates": [{"celsius": 100, "log10_per_second": {"r²SCAN+rVV10": 0.0, "HSE06-D3(BJ)": -0.1, "rev-vdW-DF2": -0.2, "RPBE": -4.1, "ωB97M-V": -2.1}, "spread_in_decades": 2.1}, {"celsius": 200, "log10_per_second": {"r²SCAN+rVV10": 0.5, "HSE06-D3(BJ)": 0.4, "rev-vdW-DF2": 0.3, "RPBE": -2.7, "ωB97M-V": -1.2}, "spread_in_decades": 1.7}, {"celsius": 300, "log10_per_second": {"r²SCAN+rVV10": 0.8, "HSE06-D3(BJ)": 0.7, "rev-vdW-DF2": 0.7, "RPBE": -1.9, "ωB97M-V": -0.6}, "spread_in_decades": 1.4}, {"celsius": 400, "log10_per_second": {"r²SCAN+rVV10": 1.0, "HSE06-D3(BJ)": 1.0, "rev-vdW-DF2": 0.9, "RPBE": -1.2, "ωB97M-V": -0.1}, "spread_in_decades": 1.1}]}, {"of": "From the path's start over the saddle. The molecule can desorb instead, so this doesn't rank gases by how readily they react. The products lie above this saddle, so the whole step can be far slower.", "rates": [{"celsius": 100, "log10_per_second": {"r²SCAN+rVV10": 4.1, "HSE06-D3(BJ)": 4.0, "rev-vdW-DF2": 4.8, "RPBE": null, "ωB97M-V": 2.4}, "spread_in_decades": 2.4}, {"celsius": 200, "log10_per_second": {"r²SCAN+rVV10": 6.0, "HSE06-D3(BJ)": 5.9, "rev-vdW-DF2": 6.6, "RPBE": null, "ωB97M-V": 4.7}, "spread_in_decades": 1.9}, {"celsius": 300, "log10_per_second": {"r²SCAN+rVV10": 7.2, "HSE06-D3(BJ)": 7.2, "rev-vdW-DF2": 7.7, "RPBE": null, "ωB97M-V": 6.1}, "spread_in_decades": 1.6}, {"celsius": 400, "log10_per_second": {"r²SCAN+rVV10": 8.1, "HSE06-D3(BJ)": 8.0, "rev-vdW-DF2": 8.5, "RPBE": null, "ωB97M-V": 7.2}, "spread_in_decades": 1.3}]}, {"of": "Backwards from the path's end over the saddle. The molecule can desorb instead, so this doesn't rank gases by how readily they react.", "rates": [{"celsius": 100, "log10_per_second": {"r²SCAN+rVV10": 9.2, "HSE06-D3(BJ)": 9.1, "rev-vdW-DF2": 9.5, "RPBE": null, "ωB97M-V": 7.3}, "spread_in_decades": 2.2}, {"celsius": 200, "log10_per_second": {"r²SCAN+rVV10": 10.0, "HSE06-D3(BJ)": 9.9, "rev-vdW-DF2": 10.3, "RPBE": null, "ωB97M-V": 8.5}, "spread_in_decades": 1.8}, {"celsius": 300, "log10_per_second": {"r²SCAN+rVV10": 10.5, "HSE06-D3(BJ)": 10.4, "rev-vdW-DF2": 10.7, "RPBE": null, "ωB97M-V": 9.2}, "spread_in_decades": 1.5}, {"celsius": 400, "log10_per_second": {"r²SCAN+rVV10": 10.8, "HSE06-D3(BJ)": 10.8, "rev-vdW-DF2": 11.1, "RPBE": null, "ωB97M-V": 9.8}, "spread_in_decades": 1.3}]}]}, "states": {"about": "All of these are r²SCAN+rVV10's, unless a key names another method. An atom's number is its place in the cell, and a bonded neighbour is any atom within about 1.3 times the sum of the covalent radii, which at a saddle can be a mere contact. Energies count from the surface before the step, with any arriving gas far away. An imaginary wavenumber is from DFT's curvature along a direction that the optimiser's model gave, so its size is a lower limit. Stiff vibrations are the harmonic ones above 1300 cm⁻¹, of the atoms around the reacting bonds alone. A slab's gap and edges are those of the whole thin slab at its k-points, surface states and underside included, so they aren't the material's own. Where a molecule has no bound empty level, its LUMO is a state of its box. The dipole is the whole cell's, and is positive where its positive end is on top.", "in_order": [{"state": "the surface before the step", "is": "a minimum", "lengths_Å": {"Hf159–N170": 2.05}, "bonded_neighbours_Å": {"Hf159": "N170 2.05, N161 2.06, N178 2.10, N151 2.12, N133 2.55", "N170": "C169 1.44, C171 1.45, Hf159 2.05"}, "bader_charges_e": {"Hf159": 2.49, "N170": -1.23}, "gap_eV": {"r²SCAN+rVV10": 3.4, "HSE06-D3(BJ)": 3.96}, "band_edges_from_the_vacuum_eV": {"r²SCAN+rVV10": {"highest_filled": -4.42, "lowest_empty": -1.02}, "HSE06-D3(BJ)": {"highest_filled": -5.02, "lowest_empty": -1.05}}, "dipole_e_Å": 0.24}, {"state": "the arriving gas", "is": "a molecule of NH₃", "lengths_Å": {"N181–H182": 1.01}, "stiff_vibrations_per_cm": [1669, 1671, 3472, 3592, 3593], "bonded_neighbours_Å": {"N181": "H183 1.01, H182 1.01, H184 1.01", "H182": "N181 1.01"}, "bader_charges_e": {"N181": -1.05, "H182": 0.35}, "homo_lumo_gap_eV": {"r²SCAN+rVV10": 6.23, "HSE06-D3(BJ)": 6.76}}, {"state": "the path's start", "is": "a minimum", "energy_eV": -0.59, "lengths_Å": {"H182–N170": 3.13, "Hf159–N181": 2.41, "N181–H182": 1.02, "Hf159–N170": 2.07}, "stiff_vibrations_per_cm": [1653, 1692, 3198, 3490, 3558], "bonded_neighbours_Å": {"Hf159": "N161 2.06, N151 2.06, N170 2.07, N178 2.10, N181 2.41", "N170": "C169 1.44, C171 1.45, Hf159 2.07", "N181": "H183 1.01, H182 1.02, H184 1.03, Hf159 2.41", "H182": "N181 1.02"}, "bader_charges_e": {"Hf159": 2.51, "N170": -1.26, "N181": -1.17, "H182": 0.39, "sum over the atoms from the gas": 0.03}, "gap_eV": {"r²SCAN+rVV10": 3.44, "HSE06-D3(BJ)": 3.97}, "dipole_e_Å": 0.5, "other_bonds_since_the_reactants": "N133–Hf159 parted"}, {"state": "the saddle", "is": "a saddle", "energy_eV": 0.21, "lengths_Å": {"H182–N170": 1.29, "Hf159–N181": 2.3, "N181–H182": 1.32, "Hf159–N170": 2.24}, "angles_deg": {"N181–H182–N170": 146, "Hf159–N170–H182": 75, "H182–N181–Hf159": 72, "N170–Hf159–N181": 67}, "imaginary_wavenumber_per_cm": 1189, "stiff_vibrations_per_cm": [1509, 1652, 1687, 3483, 3576], "bonded_neighbours_Å": {"Hf159": "N151 2.04, N161 2.05, N178 2.06, N170 2.24, N181 2.30, H182 2.28", "N170": "H182 1.29, C169 1.45, C171 1.45, Hf159 2.24", "N181": "H183 1.01, H184 1.01, H182 1.32, Hf159 2.30", "H182": "N170 1.29, N181 1.32, Hf159 2.28"}, "bader_charges_e": {"Hf159": 2.51, "N170": -1.24, "N181": -1.3, "H182": 0.49}, "gap_eV": {"r²SCAN+rVV10": 3.55, "HSE06-D3(BJ)": 4.05}, "dipole_e_Å": 0.75, "other_bonds_since_the_reactants": "N133–Hf159 parted"}, {"state": "the path's end", "is": "a minimum", "energy_eV": -0.18, "lengths_Å": {"H182–N170": 1.02, "Hf159–N181": 2.13, "N181–H182": 2.3, "Hf159–N170": 2.37}, "stiff_vibrations_per_cm": [1503, 1545, 3410, 3489, 3577], "bonded_neighbours_Å": {"Hf159": "N151 2.05, N178 2.06, N161 2.09, N181 2.13, N170 2.37", "N170": "H182 1.02, C171 1.46, C169 1.47, Hf159 2.37", "N181": "H183 1.01, H184 1.01, Hf159 2.13", "H182": "N170 1.02"}, "bader_charges_e": {"Hf159": 2.52, "N170": -1.14, "N181": -1.34, "H182": 0.4}, "gap_eV": {"r²SCAN+rVV10": 3.36, "HSE06-D3(BJ)": 3.84}, "dipole_e_Å": 1.01, "other_bonds_since_the_reactants": "N133–Hf159 parted"}, {"state": "the surface after the step", "is": "a minimum", "lengths_Å": {"Hf159–N181": 2.03}, "stiff_vibrations_per_cm": [1538, 3480, 3591], "bonded_neighbours_Å": {"Hf159": "N161 2.03, N151 2.03, N181 2.03, N178 2.06", "N181": "H183 1.01, H184 1.02, Hf159 2.03"}, "bader_charges_e": {"Hf159": 2.47, "N181": -1.36}, "gap_eV": {"r²SCAN+rVV10": 3.58, "HSE06-D3(BJ)": 4.08}, "band_edges_from_the_vacuum_eV": {"r²SCAN+rVV10": {"highest_filled": -4.28, "lowest_empty": -0.7}, "HSE06-D3(BJ)": {"highest_filled": -4.87, "lowest_empty": -0.79}}, "dipole_e_Å": 0.73, "other_bonds_since_the_reactants": "N133–Hf159 parted"}, {"state": "the leaving gas", "is": "a molecule of C₂H₇N", "lengths_Å": {"H182–N170": 1.01}, "stiff_vibrations_per_cm": [1477, 3516], "bonded_neighbours_Å": {"N170": "H182 1.01, C171 1.45, C169 1.45", "H182": "N170 1.01"}, "bader_charges_e": {"N170": -1.03, "H182": 0.34}, "homo_lumo_gap_eV": {"r²SCAN+rVV10": 5.15, "HSE06-D3(BJ)": 5.61}}]}, "structures": {"about": "Positions in Å of the reacting groups and the atoms that hold them, with the vacuum along +z. The slab is periodic in its plane, so two bonded atoms may be printed a cell apart. The minima and saddles are r²SCAN+rVV10's.", "the path's start": "N151 0.22 5.24 14.48; Hf159 0.64 4.79 16.46; N161 -0.73 3.34 16.97; C169 -0.13 7.67 17.34; N170 -0.18 6.26 17.66; C171 -0.75 6.05 18.97; H172 0.17 7.82 16.30; H173 0.56 8.24 17.98; H174 -1.12 8.14 17.45; H175 -0.80 4.98 19.19; H176 -0.15 6.52 19.77; H177 -1.77 6.46 19.04; N178 2.20 3.51 17.04; N181 2.58 6.22 16.40; H182 2.40 7.19 16.16; H183 3.01 6.22 17.31; H184 3.28 5.88 15.72", "the saddle": "N151 0.23 5.20 14.49; Hf159 0.61 4.71 16.44; N161 -0.99 3.61 17.09; C169 -0.68 7.52 17.23; N170 0.12 6.44 17.77; C171 -0.22 6.12 19.15; H172 -0.34 7.78 16.23; H173 -0.63 8.42 17.86; H174 -1.74 7.24 17.16; H175 0.45 5.34 19.53; H176 -0.13 6.99 19.80; H177 -1.25 5.74 19.23; N178 1.93 3.23 17.02; N181 2.41 6.09 16.84; H182 1.38 6.57 17.50; H183 3.18 5.83 17.45; H184 2.80 6.70 16.12", "the path's end": "N151 0.23 5.19 14.50; Hf159 0.66 4.74 16.46; N161 -0.98 3.68 17.19; C169 -1.02 7.40 17.08; N170 -0.15 6.50 17.84; C171 -0.72 6.12 19.14; H172 -0.53 7.70 16.16; H173 -1.28 8.30 17.66; H174 -1.94 6.88 16.82; H175 -0.02 5.47 19.66; H176 -0.92 7.00 19.76; H177 -1.64 5.58 18.98; N178 1.83 3.13 16.99; N181 2.42 5.89 16.78; H182 0.76 6.94 17.97; H183 3.13 5.73 17.49; H184 2.75 6.65 16.20"}, "run_times": ["search for the lowest product with the learned potential PET-MAD and D3(BJ), 3 runs (184 to 196 atoms): 630 to 1,055 s each on 16 vCPUs (AMD EPYC, Intel Xeon).", "first guesses at the step's saddles with the learned potential PET-MAD and D3(BJ), 3 runs (184 to 196 atoms): 626 to 1,481 s each on 16 vCPUs (AMD EPYC).", "relaxations with a learned potential, and not DFT, 4 runs (174 to 186 atoms): 38 to 75 s each on one shared H100.", "checks of the proposed structures with the learned potential PET-MAD and D3(BJ), 4 runs (184 to 196 atoms): 85 to 1,021 s each on 8 vCPUs (AMD EPYC, Intel Xeon).", "r²SCAN+rVV10 relaxation in our DFT code, with the learned potential PET-MAD choosing the steps, 20 runs (159 to 186 atoms): 33 to 235 s each on 16 vCPUs (AMD EPYC, Intel Xeon, Intel Xeon 6975P-C).", "r²SCAN+rVV10 single point in our DFT code, with a search for lower electronic states, 23 runs (159 to 186 atoms): 46 to 290 s each on 16 vCPUs (AMD EPYC, Intel Xeon, Intel Xeon 6975P-C, Intel Xeon Platinum 8488C).", "r²SCAN+rVV10 relaxation of a molecule in our DFT code, with the learned potential PET-MAD choosing the steps (37 atoms): 147 s on 16 vCPUs (AMD EPYC).", "r²SCAN+rVV10 single point of a molecule in our DFT code, with a search for lower electronic states (37 atoms): 45 s on 16 vCPUs (AMD EPYC).", "r²SCAN+rVV10 relaxation of a molecule in our DFT code, with the learned potential PET-MAD choosing the steps, 3 runs (4 to 10 atoms): 14 to 33 s each on 8 vCPUs (AMD EPYC, Intel Xeon).", "r²SCAN+rVV10 single point of a molecule in our DFT code, with a search for lower electronic states, 3 runs (4 to 10 atoms): 14 to 36 s each on 8 vCPUs (AMD EPYC, Intel Xeon).", "search for the step's paths with the learned potential PET-MAD and D3(BJ) (184 atoms): 11,324 s on 16 vCPUs (AMD EPYC).", "searches for saddles and their ends with a learned potential, and not DFT, 3 runs (184 atoms): 20 to 498 s each on one shared H100.", "turning groups about their bonds, with no energies: 5 s on 4 vCPUs (AMD EPYC).", "r²SCAN+rVV10 search for saddles and their ends in our DFT code, with the learned potential PET-MAD choosing the steps (184 atoms): 2,281 s on 16 vCPUs (Intel Xeon).", "rev-vdW-DF2 single point in our DFT code, with a search for lower electronic states, 2 runs (174 to 180 atoms): 66 to 67 s each on 16 vCPUs (Intel Xeon).", "RPBE single point in our DFT code, with a search for lower electronic states, 2 runs (174 to 180 atoms): 32 to 45 s each on 16 vCPUs (AMD EPYC, Intel Xeon).", "HSE06-D3(BJ) single point in our DFT code, with a search for lower electronic states, 2 runs (174 to 180 atoms): 296 to 300 s each on 16 vCPUs (AMD EPYC).", "ωB97M-V single point in our DFT code, with a search for lower electronic states, 2 runs (174 to 180 atoms): 693 to 2,634 s each on 16 vCPUs (AMD EPYC, Intel Xeon).", "rev-vdW-DF2 single point of a molecule in our DFT code, with a search for lower electronic states, 2 runs (4 to 10 atoms): 11 to 22 s each on 8 vCPUs (AMD EPYC).", "RPBE single point of a molecule in our DFT code, with a search for lower electronic states, 2 runs (4 to 10 atoms): 7 to 9 s each on 8 vCPUs (AMD EPYC, Intel Xeon).", "HSE06-D3(BJ) single point of a molecule in our DFT code, with a search for lower electronic states, 2 runs (4 to 10 atoms): 15 to 24 s each on 8 vCPUs (AMD EPYC).", "ωB97M-V single point of a molecule in our DFT code, with a search for lower electronic states, 2 runs (4 to 10 atoms): 38 to 66 s each on 8 vCPUs (AMD EPYC).", "rev-vdW-DF2 single points on 4 structures in our DFT code, with a search for lower electronic states (184 atoms): 261 s on 16 vCPUs (Intel Xeon).", "RPBE single points on 4 structures in our DFT code, with a search for lower electronic states (184 atoms): 405 s on 16 vCPUs (Intel Xeon).", "HSE06-D3(BJ) single points on 4 structures in our DFT code, with a search for lower electronic states (184 atoms): 5,842 s on 16 vCPUs (Intel Xeon).", "ωB97M-V single points on 4 structures in our DFT code, with a search for lower electronic states (184 atoms): 3,249 s on 16 vCPUs (AMD EPYC).", "r²SCAN+rVV10 force constants by finite differences in our DFT code, 5 runs (174 to 184 atoms): 586 to 1,369 s each on 16 vCPUs (AMD EPYC, Intel Xeon).", "r²SCAN+rVV10 force constants by finite differences in our DFT code, 2 runs (4 to 10 atoms): 47 to 99 s each on 8 vCPUs (AMD EPYC)."]}